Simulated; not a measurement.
{"material": "amorphous Si oxynitride with 59% N", "nominal_atomic_percent": {"N": 35.81, "O": 24.89, "Si": 39.3}, "how_its_cells_were_made": "The learned potential PET-MAD-S 1.6 cooled 6 melts of about 100 atoms (starting temperature 3600 to 4300 K) at 80 to 95 K/ps, with its pressure corrected to DFT's, to 45% of their starting temperature, and then to 300 K in a few ps. VASP, in r²SCAN+rVV10 without spin, then relaxed each glass's atoms and volume at 0 K. Springs kept the hot anions from pairing. So fast a quench leaves more disorder than a real glass has, and the composition may really crystallise or unmix.", "cell": "Number 6 of 6. One cell's values scatter about the glass's.", "atoms_in_the_cell": {"N": 36, "O": 24, "Si": 39}, "structure": {"method": "A learned potential's quench, last relaxed in r²SCAN+rVV10 by our DFT code.", "cubic_cell_side_angstrom": 10.394, "positions_angstrom": {"N": [[2.95, 6.35, 6.54], [6.26, 1.08, 3.98], [5.58, 8.53, 10.14], [9.33, 4.65, 5.81], [4.88, 0.12, 8.1], [0.49, 10.07, 1.7], [5.45, 5.79, 3.58], [4.45, 5.89, 8.9], [8.77, 4.05, 0.03], [0.73, 4.72, 3.73], [7.31, 7.08, 1.85], [7.46, 0.88, 8.76], [7.56, 6.6, 9.57], [5.45, 7.83, 7.14], [0.99, 10.26, 4.64], [7.39, 1.68, 1.28], [3.32, 8.39, 8.75], [0.32, 2.47, 4.84], [5.95, 2.17, 6.66], [7.01, 10.0, 6.32], [8.14, 9.32, 0.49], [9.78, 1.56, 6.95], [5.3, 4.97, 6.42], [1.7, 6.04, 8.92], [2.55, 6.76, 3.43], [9.0, 0.26, 4.23], [0.73, 6.71, 5.55], [2.21, 0.02, 7.11], [3.56, 3.72, 0.15], [10.33, 7.79, 10.28], [9.84, 6.32, 7.89], [7.16, 8.55, 4.36], [0.78, 5.33, 1.19], [9.89, 2.95, 1.97], [3.78, 0.97, 5.57], [7.69, 4.46, 7.79]], "O": [[9.52, 0.97, 9.89], [1.11, 4.18, 7.06], [3.02, 8.64, 5.11], [4.75, 2.33, 2.09], [6.97, 3.93, 5.07], [4.64, 7.88, 2.25], [7.24, 4.2, 2.27], [2.48, 1.54, 0.43], [3.09, 2.28, 8.24], [2.06, 2.65, 2.63], [5.16, 5.63, 1.14], [0.91, 8.25, 7.73], [4.58, 3.27, 4.46], [2.66, 6.96, 0.55], [9.46, 8.51, 2.7], [0.95, 3.27, 9.78], [5.58, 10.24, 1.73], [3.16, 9.61, 1.1], [6.25, 4.06, 9.87], [3.26, 4.76, 2.43], [8.87, 6.35, 3.85], [9.19, 9.35, 8.15], [1.38, 10.05, 9.59], [7.79, 6.95, 6.33]], "Si": [[0.59, 3.09, 3.3], [10.39, 3.91, 0.55], [2.52, 10.14, 5.44], [8.24, 3.18, 1.44], [10.1, 5.67, 4.7], [6.57, 3.81, 6.7], [2.48, 2.73, 9.67], [9.14, 0.62, 8.29], [1.09, 6.51, 0.04], [8.6, 5.68, 6.98], [5.15, 1.86, 5.08], [10.31, 9.9, 3.34], [4.68, 9.05, 1.15], [10.34, 3.34, 6.3], [1.72, 5.48, 2.65], [8.08, 7.62, 3.27], [1.87, 0.05, 0.68], [9.91, 7.9, 8.52], [7.35, 10.26, 4.63], [4.93, 8.83, 8.51], [9.74, 8.95, 0.97], [6.0, 1.29, 2.28], [6.81, 8.24, 6.12], [7.95, 0.61, 0.01], [3.13, 6.83, 9.35], [1.98, 9.28, 8.3], [4.55, 6.25, 7.18], [6.36, 0.72, 7.5], [1.19, 5.92, 7.23], [3.4, 3.16, 1.8], [7.63, 4.93, 9.45], [6.49, 5.62, 2.19], [7.15, 7.82, 0.21], [2.33, 7.14, 5.14], [10.16, 0.96, 5.34], [3.59, 1.0, 7.33], [4.83, 4.77, 10.11], [4.09, 6.42, 2.68], [5.5, 4.6, 4.76]]}}, "density": {"method": "The volume that VASP's r²SCAN+rVV10 gave after the learned potential's quench.", "known_error": "It was 4% from the measured density (root mean square) in 45 oxide glasses and dense films.", "g_per_cm3": 2.93}, "thermal_conductivity": {"method": "Calculated by the harmonic theory of Allen and Feldman, in r²SCAN+rVV10 without spin, by our plane-wave PAW DFT code. That relaxed the cell's atoms again at its volume, to 0.003 eV/Å, and found its force constants by perturbation theory, at 500 eV and Γ. They were interpolated to 4×4×4 wavevectors, with the long-ranged forces of the Born charges. A mode's diffusivity sums its couplings to the others by the heat flux, and we gave that sum's delta function a Gaussian's standard deviation of 1.8 meV, which is four spacings of the lower half of the modes. The modes have Bose–Einstein statistics, and the structure is frozen at every temperature. Anharmonicity, the long free paths of sound waves, any electrons' heat and a film's interfaces are left out.", "known_error": "It usually reads low, and it failed its check on films. For about 55 bulk oxide glasses at room temperature, it gave a median 0.8 of the measured value, and 0.65 to 1.1 for eight in ten. About a quarter of those were measured as diffusivities, which we multiplied by our own heat capacities. For 19 oxide and nitride films the median was 0.8 too, but that range was 0.5 to 1.6, and it predicted the changes between one laboratory's films no better than assuming none. In–Zn and In–Ga–Zn oxides read 0.45 to 0.75, and no oxide of Hf or Zr could be checked. Other temperatures are nearly unchecked, and the cold values can be much lower still, as Si₃N₄'s was at 100 K.", "cautions": ["Some of these results are doubtful; see the notes after them."], "at_300_k_w_per_m_k": 1.34, "along_x_y_and_z_at_300_k_w_per_m_k": [1.35, 1.34, 1.32], "by_temperature_w_per_m_k": {"100 K": 0.487, "150 K": 0.79, "200 K": 1.02, "250 K": 1.2, "300 K": 1.34, "400 K": 1.52, "500 K": 1.63, "600 K": 1.7}, "notes_on_the_results": {"cautions": ["In this cell, halving or doubling the Gaussian changes the value at 100 K by 14%."]}}, "dielectric_response": {"method": "Perturbation theory in r²SCAN+rVV10 by our DFT code, on a shifted 2×2×2 mesh, with the ions' part from the harmonic modes at Γ. One soft mode can dominate that part in a cell.", "known_error": "These weren't themselves checked against measurements. In 356 oxide cells both constants were a median 2% above those of a method in VASP, whose static constant erred by about 25% against measured oxides. That one was 1.6 to 1.8 times too high for five of nine films with much La or Zr, and only 0.4 to 0.6 of the four highest measured constants, those of Nb₂O₅, SrTa₂O₆, LaLuO₃ and a bismuth borate.", "electronic_dielectric_constant": 3.44, "static_dielectric_constant": 7.3, "mean_born_charges_e": {"N": -2.29, "O": -1.95, "Si": 3.32}}, "run_times": ["r²SCAN+rVV10 relaxation, perturbation theory with a field and Allen–Feldman sums in our DFT code (99 atoms): 237 s on 16 vCPUs (AMD EPYC)."]}